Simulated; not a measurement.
{"formula": "MgP3O9", "space_group": "Cc", "property": "piezoelectric response", "method": {"name": "r²SCAN, from the Berry phases and stresses of strained cells, the Born charges and the vibrations at Γ, at 0 K, with those charges from Berry phases, and with the electronic permittivity in HSE06, in its magnetic order", "program": "dft", "known_error": "In our tests of r²SCAN on three crystals like wurtzite, d₃₃ was 2 to 20% from the measured one, and a soft crystal's coefficients, or those whose electrons' and atoms' parts largely cancel, can be much further off; none of those tests was on a magnet."}, "notes": ["Perturbation theory here doesn't take r²SCAN with spin, so the electronic permittivity, on which k² and g rest in part, is HSE06's. In our tests HSE06's electronic permittivity was 5% below the measured one in MnO, and 7 to 25% below PBEsol+U's in four oxides.", "The coefficients are the independent ones of one domain, in Voigt's notation, with x along a and y in the plane of a and b. e is for a held strain, and d for a free crystal. Both change sign in the inverted crystal.", "The remaining notes are on the crystal's structure and ground state.", "r²SCAN can choose the wrong magnetic order, or give one to a crystal that really has none."], "caution": "The crystal's structure or ground state is in some doubt; see the notes after the results.", "structure": {"cell": {"a": 13.363, "b": 6.677, "c": 9.548, "beta": 129.13}, "sites": [["Mg", "4a", 0, 0.2237, 0], ["P", "4a", 0.138, 0.4147, 0.8259], ["P", "4a", 0.2653, 0.0817, 0.7783], ["P", "4a", 0.3607, 0.4034, 0.6723], ["O", "4a", 0.0462, 0.3297, 0.8459], ["O", "4a", 0.0825, 0.4941, 0.1444], ["O", "4a", 0.1456, 0.0146, 0.1213], ["O", "4a", 0.2257, 0.4183, 0.4703], ["O", "4a", 0.2426, 0.2501, 0.8723], ["O", "4a", 0.3408, 0.1855, 0.7232], ["O", "4a", 0.3558, 0.0696, 0.424], ["O", "4a", 0.3629, 0.4448, 0.2875], ["O", "4a", 0.4684, 0.3861, 0.6674]], "relaxed_in": "r²SCAN", "starting_structure": "a calculated one from the Alexandria database"}, "values": {"largest_longitudinal_e_C_per_m2": 0.35, "largest_longitudinal_d_pC_per_N": 4.0, "largest_shear_d_pC_per_N": 10.1, "size_of_hydrostatic_d_pC_per_N": 9.1, "largest_longitudinal_g_mV_m_per_N": 39.1, "largest_thickness_coupling_k2_percent": 1.7, "largest_shear_thickness_coupling_k2_percent": 1.8, "largest_clamped_film_e31f_C_per_m2": 0.74, "largest_harvesting_figure_GPa": 3.0, "e_C_per_m2": {"e11": -0.34, "e12": -0.48, "e13": -0.11, "e15": 0.11, "e24": 0.03, "e26": 0.05, "e31": -0.37, "e32": -0.62, "e33": -0.09, "e35": 0.1}, "d_pC_per_N": {"d11": -2.3, "d12": -5.6, "d13": 1.8, "d15": 2.7, "d24": 0.6, "d26": 1.2, "d31": -2.3, "d32": -7.6, "d33": 3.1, "d35": 3.0}, "elastic_constants_GPa": {"C11": 89.4, "C12": 20.9, "C13": 13.8, "C22": 86.0, "C23": 29.1, "C33": 63.1, "C44": 40.5, "C55": 31.5, "C66": 43.6, "C15": -14.3, "C25": -1.8, "C35": -11.8, "C46": 1.0}}, "ground_state": {"method": "r²SCAN", "program": "dft", "energy_above_hull_meV_per_atom": 100, "magnetic_order": "ferromagnetic", "kind_of_order_is_decided_in_this_method": false}, "notes_on_the_results": {"notes": ["For one entry of the Born tensor of the site P1, r²SCAN gives 6.23 e and HSE06 gives 10.00 e. So large a difference is rare in our runs, and either calculation's Born charges may be far off, as may any figure that rests on them.", "The longitudinal e is largest in size along (x, y, z) = (0.99, 0.00, 0.13), at −0.35 C/m². Of that, −0.20 comes from the electrons with the atoms held, and −0.15 from the atoms' shifts, to which the vibration at 204 cm⁻¹ (69% O, 18% Mg and 13% P, by kinetic energy) gives −0.32.", "A plate's most nearly longitudinal thickness vibration has a coupling k² of up to 1.7%, with the plate's normal along (x, y, z) = (1.00, 0.00, 0.06). Along it, the static permittivity with the cell held is 9.9, and the stiffness against stretching is 86 GPa. A shear thickness vibration's k² is up to 1.8%, with the normal along (x, y, z) = (0.26, 0.74, 0.62). Its motion is along (x, y, z) = (0.32, −0.59, 0.74), with an e of 0.20 C/m² in size and a stiffness at zero field of 20.0 GPa. The static permittivity along that normal is 12.4.", "In a film that its substrate holds in the plane, the transverse coefficient e₃₁,f, which is the charge on its faces for a stretch in the plane, is up to 0.74 C/m² in size, with the film's normal along (x, y, z) = (0.61, 0.00, 0.80). With that normal, e₃₁,f is −0.74 C/m² for a stretch along (x, y, z) = (0.00, 1.00, 0.00), against −0.46 for one across that. Of the −0.74, −0.53 comes from the electrons with the atoms held, and −0.21 from the atoms' shifts, to which the vibration at 204 cm⁻¹ (69% O, 18% Mg and 13% P, by kinetic energy) gives −0.38. The harvesting figure e₃₁,f²/ε is up to 3.0 GPa, with the normal along (x, y, z) = (0.70, 0.26, 0.66), where e₃₁,f is 0.71 C/m² in size and the film's relative permittivity is 19.2.", "In size, the largest longitudinal d is 4.0 pC/N, along (x, y, z) = (0.32, 0.00, 0.95). The largest voltage coefficient g of a plate with electrodes on its faces, which is d over the free crystal's permittivity, both along its normal, is 39.1 mV m/N, along (x, y, z) = (0.40, 0.90, 0.17). The largest shear coefficient of any cut is 10.1 pC/N in size, with the field along (x, y, z) = (0.42, 0.57, 0.70), and the shear in a plane that contains the field. The hydrostatic coefficient, which is the polarisation that an equal pressure on all sides gives, is 9.1 pC/N in size.", "A comparison in PBEsol, on the crystal relaxed again, gave no result. In PBEsol the least direct gap is only 0.15 eV, under our limit of 0.3 eV, below which the response to a field may not be converged. That relaxation, and any run in PBEsol with phonons or Berry phases, count in this record's times, but not in its values.", "The remaining notes are on the crystal's structure and ground state.", "The magnetic order is undecided, since the lowest states are too close to rank with confidence.", "The gap depends on the order: in r²SCAN and on the same k-points, another state, with opposed spins and no net moment, has a gap that is 0.05 eV wider.", "Where a spin is spread over several atoms, as here, the gap in r²SCAN was typically about half of HSE06's in our tests."]}, "run_times": {"this_property": ["r²SCAN finite-difference Γ-point phonons with their ground state (26 atoms, 135 k-points, spin-polarised): 17 min on 16 vCPUs (AMD EPYC).", "r²SCAN single point with Berry-phase polarisation, 88 runs (26 atoms, spin-polarised): from 31 s to 5.3 min (both of those: 6×6×6 k-mesh) on 16 vCPUs, summing to 2.3 h.", "HSE06 single point (26 atoms, 36 k-points, spin-polarised): 1.8 min on 16 vCPUs (Intel Xeon).", "HSE06 DFPT permittivity and Born charges with their ground state (26 atoms, 36 k-points, further k-points of its own for the field's response, spin-polarised): 9.1 min on 32 vCPUs (AMD EPYC).", "PBEsol single point (26 atoms, 36 k-points, spin-polarised): 23 s on 4 vCPUs (Intel Xeon).", "PBEsol single point (26 atoms, 120 k-points, spin-polarised): 31 s on 16 vCPUs (Intel Xeon).", "PBEsol relaxation (26 atoms, 60 k-points, spin-polarised, 9 steps): 41 s on 16 vCPUs (Intel Xeon).", "PBEsol single point with band energies, 2 runs (26 atoms, 120 k-points, spin-polarised): 25 s (bands at 24 k-points) and 37 s (bands at 116 k-points) on 16 vCPUs (Intel Xeon).", "Together these used 47 vCPU-hours."]}}